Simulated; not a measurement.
{"formula": "Ca6Ni5O15", "space_group": "C2", "property": "Bader charges", "method": {"name": "r²SCAN+U (U = 2.4 eV on Ni), with Bader's analysis of the density", "program": "our DFT code", "known_error": "In our tests on over 100 crystals, our DFT code's and VASP's mean charges of an element differed by 0.01 e in the median, and by about 0.3 e at most, in perchlorates, where our DFT code's match a calculation with all the electrons."}, "notes": ["Sites are numbered by element in the order of the structure's list, and are given only where an element's atoms differ by 0.05 e or more.", "A Bader charge is not an oxidation state: in a salt it's usually smaller, and in an alloy it also counts how the atoms share the space.", "Our own script averages the atoms' charges, and gives any maximum of the density on a bond between two like atoms of a non-metal or metalloid to those atoms.", "The remaining notes are on the crystal's structure and ground state.", "In our tests on oxides, the gap in r²SCAN with a U missed measured ones by 0.5 eV on average, and was about as often too wide as too narrow.", "r²SCAN+U can choose the wrong magnetic order, or give one to a crystal that really has none.", "With a U, an order of the d orbitals can distort a crystal far more than it really does."], "caution": "The crystal's structure or ground state is in some doubt; see the notes after the results.", "structure": {"cell": {"a": 9.862, "b": 9.109, "c": 6.61, "beta": 94.73}, "sites": [["Ca", "2a", 0, 0, 0], ["Ca", "2b", 0, 0.1621, 0.5], ["Ca", "4c", 0.1588, 0.7003, 0.8093], ["Ca", "4c", 0.1766, 0.5278, 0.358], ["Ni", "2a", 0, 0.355, 0], ["Ni", "4c", 0.1016, 0.8527, 0.4021], ["Ni", "4c", 0.1977, 0.3534, 0.7971], ["O", "2b", 0, 0.6925, 0.5], ["O", "4c", 0.045, 0.4732, 0.7831], ["O", "4c", 0.0697, 0.2092, 0.8399], ["O", "4c", 0.0912, 0.9383, 0.659], ["O", "4c", 0.1302, 0.7572, 0.1546], ["O", "4c", 0.1859, 0.3809, 0.0745], ["O", "4c", 0.1923, 0.0126, 0.274], ["O", "4c", 0.2027, 0.2904, 0.5263]], "relaxed_in": "r²SCAN+U (U = 2.4 eV on Ni)", "starting_structure": "a guess, made by putting other elements into another crystal's structure, and relaxing or resizing it with learned potentials"}, "values": {"mean_charges_e": {"Ca": 1.61, "Ni": 1.44, "O": -1.13}, "charges_of_unlike_sites_e": {"Ni1": 1.5, "Ni2": 1.36, "Ni3": 1.49, "O1": -1.18, "O2": -1.04, "O3": -1.04, "O4": -1.22, "O5": -1.15, "O6": -1.05, "O7": -1.16, "O8": -1.19}, "mean_basin_volumes_Å3": {"Ca": 11.7, "Ni": 7.0, "O": 12.7}}, "ground_state": {"method": "r²SCAN+U", "program": "our DFT code", "energy_above_hull_meV_per_atom": 32, "magnetic_order": "ferromagnetic", "kind_of_order_is_decided_in_this_method": false}, "notes_on_the_results": {"notes": ["The remaining notes are on the crystal's structure and ground state.", "The crystal's relaxation began in space group R32 with 26 atoms in the primitive cell, and didn't keep that symmetry.", "The magnetic order is undecided, since an order that lay near or below parallel spins in rougher runs has no final run on this structure."]}, "run_times": {"this_property": ["Our DFT code, r²SCAN+U single point with Bader charges (52 atoms, 72 k-points, spin-polarised): 3.7 min on 16 vCPUs (AMD EPYC)."]}}